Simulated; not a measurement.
{"formula": "BiMnS2Br", "space_group": "C2/m", "property": "refractive index and optical absorption", "method": {"name": "r²SCAN by independent particles, moved to HSE06's gap, without excitons, local fields, phonons or spin–orbit coupling", "program": "dft", "known_error": "We have no test on magnets, and in our tests on 54 other crystals with direct gaps over 1.2 eV, it missed the refractive index measured below the gap by 3% on average."}, "notes": ["In a magnet one shift for all transitions is crude, and those within an ion's own shell, which colour many such crystals, are missing. If p, d or f levels of Bi form a band edge, spin–orbit coupling mixes them, which can brighten a weak or forbidden transition, though not one that parity forbids, and can shrink the spread between polarisations.", "The onsets share the error of HSE06's gap. In our tests on 44 magnetic insulators of 3d metals, HSE06 missed the measured gap, mostly an edge of absorption, by 0.7 eV on average, and was usually too wide.", "The remaining notes are on the crystal's structure and ground state.", "Without spin–orbit coupling, the gap in r²SCAN of a compound of Pb, Bi or Po can be far wider than the real one, as it is in PbTe and Bi₂Te₃.", "With spin–orbit coupling a gap in r²SCAN is usually too narrow, so it needn't be nearer the real one than the gap without.", "r²SCAN can choose the wrong magnetic order, or give one to a crystal that really has none."], "caution": "Some of these results are doubtful; see the notes after them.", "values": {"refractive_index_at_long_wavelengths": 2.75, "electronic_permittivity": 7.58, "refractive_index_at_589_nm": 3.01, "refractive_index_at_589_nm_by_polarisation": {"at 29° from c": 2.8, "at 32° from a": 3.09, "at 7° from b": 3.13}, "birefringence_at_long_wavelengths": 0.237, "birefringence_at_589_nm": 0.335, "abbe_number": null, "onset_of_direct_absorption_at_1_per_μm_eV": 2.82, "onset_above_band_gap_eV": 0.33, "onset_of_direct_absorption_at_10_per_μm_eV": 3.12, "direct_absorption_at_589_nm_per_μm": 0, "efficiency_of_an_ideal_solar_cell_0.5_μm_thick_by_direct_absorption_percent": 6.4}, "structure": {"cell": {"a": 12.711, "b": 3.938, "c": 9.492, "beta": 91.71}, "sites": [["Bi", "4i", 0.287, 0, 0.1975], ["Mn", "2a", 0, 0, 0], ["Mn", "2c", 0, 0, 0.5], ["S", "4i", 0.0709, 0, 0.7552], ["S", "4i", 0.3629, 0, 0.9462], ["Br", "4i", 0.3652, 0, 0.5633]], "relaxed_in": "r²SCAN", "starting_structure": "a calculated one from the Materials Project"}, "ground_state": {"method": "r²SCAN", "program": "dft", "energy_above_hull_meV_per_atom": 0, "magnetic_order": "antiferromagnetic"}, "notes_on_the_results": {"notes": ["Every transition is moved up by 0.70 eV, which makes the least direct gap 2.61 eV, as in HSE06. The band gap in HSE06 is 2.49 eV, and without phonons nothing is absorbed between the two.", "The transition across r²SCAN's least direct gap is forbidden or nearly so: its Kane energy 2|p|²/m is under 0.01 eV. The first transition at that point whose mean Kane energy is 1 eV or more lies 0.83 eV higher.", "Some polarisation reaches 1 per μm at 2.77 eV, and at 2.94 eV all of them do, a spread of 0.17 eV. The first polarisation lies at 40° from a and the last at 29° from c, 72° apart.", "Up to 10 eV, the mean ε₂, smoothed, has a peak of 13 at 5.0 eV.", "The mean index rises by 0.2578 from 656 to 486 nm, for an Abbe number of 7.8, which doesn't count, since the crystal absorbs at or near those wavelengths.", "Sunlight (AM1.5G) offers 6.4 mA/cm² above the band gap of 2.49 eV, of which a film 500 nm thick on a mirror, with no reflection at its front, absorbs 3.2 by direct transitions. With only the radiative loss of a perfect absorber with that gap, a film's efficiency would be 6.4%.", "Spin–orbit coupling, which is left out, narrows the band gap by an estimated 0.56 eV, and may move the onsets by as much. The absorption at 589 nm could then be much stronger. A solar cell's efficiency could be far from this one."]}, "run_times": {"this_property": ["HSE06 single point with band energies (20 atoms, 18 k-points, bands at 8 k-points, spin-polarised): 75 s on 16 vCPUs (AMD EPYC).", "r²SCAN single point with independent-particle optics, 2 runs (20 atoms, 80 k-points, spin-polarised): 37 s (1 k-point for the optics, 55 empty bands) and 22 min (108 empty bands) on 16 vCPUs (AMD EPYC).", "Together these used 6.5 vCPU-hours."]}}